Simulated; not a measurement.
{"formula": "Dy3CuGeS7", "space_group": "P6_3", "property": "surface energy and band edges", "of": {"face": "(1 0 -1 1)", "terminations": ["DyS2, with S at 0.26 Å, Dy (out of DyS) at 0.40 Å and Cu at 1.37 Å beneath it as cut", "S (out of DyS), with S at 0.26 Å and Dy at 0.65 Å beneath it as cut"]}, "method": {"name": "r²SCAN on a slab", "program": "our DFT code"}, "notes": ["The cut isn't flat, but goes round some atoms.", "The cut breaks 15.8 Dy–S (2.79 to 3.30 Å) and 1.0 Ge–S (2.22 Å) bonds per nm², besides 1.0 Cu–Cu (2.92 Å) contacts, for the two new faces together.", "The slab's two sides differ, so its energy and stress are their means, and any pair of numbers is in the order of the terminations.", "The slab is bare and stoichiometric. A learned potential (PET-OMat) chose its cut.", "The remaining notes are on the crystal's structure and ground state.", "Dy is calculated as trivalent, with its 4f electrons held in the core, so their moment and levels are left out. Its PAW file is pslibrary's, regenerated with an added f projector that was set by agreement with VASP.", "r²SCAN puts Cu's and Ag's filled d levels too high, so such a compound's gap is typically 0.6 to 1.1 eV too narrow, and can close."], "caution": "Some of these results are doubtful; see the notes after them.", "values": {"mean_surface_energy_J_per_m2": null, "ionisation_energy_eV": null, "electron_affinity_eV": null}, "structure": {"cell": {"a": 9.822, "c": 5.837}, "sites": [["Dy", "6c", 0.1357, 0.3582, 0], ["Cu", "2a", 0, 0, 0.0665], ["Ge", "2b", "1/3", "2/3", 0.4181], ["S", "2b", "1/3", "2/3", 0.7933], ["S", "6c", 0.1013, 0.2586, 0.5451], ["S", "6c", 0.0982, 0.577, 0.2587]], "relaxed_in": "r²SCAN", "starting_structure": "a calculated one from the Materials Project", "slab": {"atoms": 120, "thickness_A": 24.1, "surface_cell": {"a": 9.82, "b": 11.42, "gamma": 64.5}}}, "ground_state": {"method": "r²SCAN", "program": "our DFT code", "energy_above_hull_meV_per_atom": 0, "magnetic_order_without_4f_moments": "none"}, "notes_on_the_results": {"notes": ["As cut, the slab has an electric field inside, from a polar cut or from charge that passes between its sides, and it wasn't relaxed. Another termination of this face needn't have one. Such a field tilts a slab's levels, and makes its energy depend on its thickness. So its figures are unreliable, and none is given as a value."], "on_the_method": {"known_error": "None applies, since it gives no value."}}, "run_times": {"this_property": ["The learned potential PET-OMat, first guess at the structure, which DFT may not use (24 atoms): 9 s on 4 vCPUs (AMD EPYC).", "The learned potential PET-OMat, screening and relaxations of candidate slabs, 4 runs (at most 128 atoms): from 56 s (1 face) to 7.3 min (14 faces) on 16 vCPUs, summing to 12 min.", "Our DFT code, r²SCAN relaxation in a fixed cell, 9 runs (cell with vacuum): from 27 s (48 atoms, 6 k-points, 5 steps) to 10 min (144 atoms, 6 k-points, 8 steps) on 16 vCPUs (AMD EPYC), summing to 19 min.", "Our DFT code, r²SCAN single point, 29 runs: from 15 s (48 atoms, 6 k-points, cell with vacuum) to 19 min (120 atoms, 30 k-points, cell with vacuum) on 16 vCPUs (AMD EPYC), summing to 97 min.", "Our DFT code, r²SCAN single point, 5 runs (24 atoms): from 23 s (36 k-points) to 41 s (28 k-points) on 4 vCPUs (AMD EPYC), summing to 2.6 min.", "Our DFT code, r²SCAN single point with band energies, 3 runs (cell with vacuum): from 99 s (72 atoms, 12 k-points, bands at 18 k-points) to 7.8 min (144 atoms, 6 k-points, bands at 14 k-points) on 16 vCPUs (AMD EPYC), summing to 11 min.", "Our DFT code, r²SCAN single point with band energies (24 atoms, 36 k-points, bands at 1 k-point): 24 s on 4 vCPUs (AMD EPYC).", "Our DFT code, HSE06 single point with band energies (24 atoms, 36 k-points, bands at 3 k-points): 6.3 min on 16 vCPUs (AMD EPYC).", "Our DFT code, HSE06 single point, 3 runs (48 atoms, cell with vacuum): from 18 min (6 k-points) to 36 min (9 k-points) on 16 vCPUs (AMD EPYC), summing to 76 min.", "Our DFT code, HSE06 single point (96 atoms, 2 k-points, cell with vacuum): 63 min on 32 vCPUs (Intel Xeon).", "Together these used 92 vCPU-hours.", "These runs were for 8 cuts of its faces together."]}}